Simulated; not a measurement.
{"formula": "ZnS", "space_group": "P6_3mc", "property": "point defect", "of": {"defect": "O on S's site", "site": ["S", "2b", "1/3", "2/3", 0.4375]}, "method": {"name": "HSE06 supercell at one k-point, with the atoms relaxed from where r²SCAN left them after a search in PBEsol, and corrected for its size, with r²SCAN's changes of energy in a larger supercell of 112 atoms", "program": "VASP 6.6.1, with our DFT code for the band gap and the permittivities, and pydefect 0.10.1 for the correction", "known_error": "This sort of defect wasn't checked systematically, but donors' levels deeper than 0.1 eV were 0.3 eV from measured ones on average, and anion vacancies' 0.5 eV; those tests had no larger supercell and no relaxation in the hybrid."}, "notes": ["An electron that might trap itself beside it wasn't sought. Only the nearest neighbours are listed, so longer bonds may be left out. An element's sites are numbered in the order in which the structure lists them.", "The remaining notes are on the crystal's structure and ground state.", "The gap in r²SCAN is typically 20 to 30% too narrow, by our tests."], "caution": "Some of these results are doubtful; see the notes after them.", "values": {"host_band_gap_eV": 3.4, "stable_charges": [0], "transition_levels": []}, "structure": {"cell": {"a": 3.809, "c": 12.466}, "sites": [["Zn", "2a", 0, 0, 0], ["Zn", "2b", "1/3", "2/3", 0.2499], ["S", "2a", 0, 0, 0.1871], ["S", "2b", "1/3", "2/3", 0.4375]], "relaxed_in": "r²SCAN", "starting_structure": "a measured one from the Crystallography Open Database"}, "ground_state": {"method": "r²SCAN", "program": "our DFT code", "energy_above_hull_meV_per_atom": 0, "magnetic_order": "none"}, "notes_on_the_results": {"notes": ["Charges from +2 to −2 were calculated, in a supercell of 56 atoms whose images lie 10.1 Å apart. There, at one mean-value k-point, away from Γ, VASP relaxed 42 defect structures with PBEsol, and then, with r²SCAN, the best at each charge that the defect held. A relaxation stops, often at its first step in the second functional, once it is predicted to gain under 4 meV more in the first or 8 meV in the second, and that gain is counted. One that runs out of steps may have up to 50 meV left. The size correction (after Kumagai and Oba) uses a static permittivity of 8.4 to 8.6 by axis. Each of two sites of S had its own search through the charges. The numbers here are for the site S2, on which the defect costs least in r²SCAN, to within 0.1 eV, in mid-gap.", "VASP then relaxed the perfect cell and four of the defect's structures in HSE06, on the same lattice. The perfect cell's atoms moved by up to 0.01 Å, which gained 0.00 eV, and the defect's structures were given the same moves beforehand. The valence-band top is the perfect cell's highest level, moved by r²SCAN's step from its k-point to the true top, and the gap of 3.4 eV is HSE06's by our DFT code.", "With r²SCAN, VASP also relaxed the states that are stable or nearly so in a larger supercell, of 112 atoms whose images lie 13.2 Å apart, and corrected them likewise. That changed their energies by −0.02 eV at 0 and −0.08 eV at −1. HSE06 wasn't run in that cell, and its energies at those charges are given the same changes.", "The defect is neutral at every Fermi level, with no level found in the gap. No positive state was found to be stable in the gap (though the crossing (+2/0) lies only 0.46 eV inside the valence band). No negative state was found to be stable in the gap (though the crossing (0/−1) lies only 0.27 eV inside the conduction band).", "Counting from the valence-band top, the study from r²SCAN's energies, in the same gap, has no level in the gap.", "At a charge of 0, it has 4 Zn at 2.07 Å, where S had 4 Zn at 2.33 Å.", "At a charge of −2 it can rearrange, but the best such structure that was found misses being stable by 0.74 eV where it comes nearest: it has 3 Zn at 1.89 to 1.96 Å, where S had 4 Zn at 2.33 Å (of which 1 Zn is now 3.25 Å away), and lies 1.1 Å off the site, and one Zn atom has moved 1.1 Å towards the defect's site.", "The defect's own relaxation in HSE06 gained 0.02 eV at +2, 0.00 eV at 0, 0.02 eV at −1 and 0.02 eV at −2.", "The levels on the other site are only for information, and are from r²SCAN's energies in the first supercell, counted from HSE06's valence-band top. On S1 it costs 0.02 eV more in mid-gap, and has no level in the gap.", "HSE06 often makes so wide a gap too narrow, by a few tenths of an eV or, in the widest, by over 2 eV, so levels may lie further from one edge or both than is given, and one just inside the true gap may be missed.", "Another form of this crystal is 1 meV per atom lower, so this one may be unstable to a distortion that this supercell can't hold."]}, "run_times": {"this_property": ["Our DFT code, r²SCAN single point (8 atoms, 72 k-points): 7 s on 4 vCPUs (AMD EPYC).", "Our DFT code, HSE06 single point (8 atoms, 72 k-points): 16 s on 16 vCPUs (AMD EPYC).", "Our DFT code, r²SCAN single point with band energies (8 atoms, 192 k-points, bands at 4 k-points): 6 s on 4 vCPUs (AMD EPYC).", "Our DFT code, r²SCAN DFPT Γ-point phonons, permittivity and Born charges with their ground state (8 atoms, 147 k-points, further k-points of its own for the field's response): 23 s on 16 vCPUs (AMD EPYC).", "pydefect, finite-size charge corrections, 47 runs: 2 to 3 s each on 4 vCPUs (AMD EPYC), summing to 1.7 min.", "Its runs, timed or not, include those on the perfect crystal, and the semilocal search for the defect's structures."]}}